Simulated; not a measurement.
{"title": "On amorphous AlOF, one Al atom takes 1 NH₃", "sort": "ligand addition", "process": "A model of a step in thermal atomic layer etching. Materials and reagents are varied systematically, so this pair needn't be a known or workable etch.", "surface": "amorphous AlOF. The reacting atom is one of the top Al atoms, chosen for its bonds to F. As prepared it has 4 F and 2 O as neighbours, of which 1 F is terminal. But the starting surface here is a rebuilt form that a search found, 0.21 eV below the prepared one in r²SCAN+rVV10, in which the Al atom has 4 F and 2 O as neighbours. An O and an F have also traded sites about 5 Å from that atom, which gives 0.05 eV of that gain.", "notation": "Each energy is that of its equation's right side less the left, so it's negative where energy is released. What isn't in square brackets is a gas.", "series": [{"series": "On fluorides and fluorinated surfaces, a metal atom takes 1 NH₃", "what_changes": "the surface", "here": "amorphous AlOF"}, {"series": "On amorphous AlOF, one Al atom takes 1 of a neutral base", "what_changes": "the ligand", "here": "NH₃"}, {"series": "On amorphous AlOF, one Al atom takes one NH₃ after another", "what_changes": "their number", "here": 1}], "method": {"slab": "The slab is the lowest of 16 melts that were quenched within about 25 ps by the learned potential PET-MAD with D3(BJ). Both its sides were relaxed in r²SCAN+rVV10 before its lowest atoms were held. For this record DFT relaxed all but the 50 held atoms of the slab's 108 (Al₃₆O₃₆F₃₆), in a periodic cell of 11.80 by 11.80 Å at 90° (1.39 nm²) that is 30 Å high.", "dft": "Plane-wave PAW DFT in our DFT code, with a cutoff of 570 eV (around which the plane waves fade out), the Γ point alone, Gaussian smearing of 0.02 eV and a dipole correction. Each gas is one molecule in a box, at the same cutoff. Structures were converged on r²SCAN+rVV10's own forces, to 0.03 eV/Å unless a doubt says otherwise, by our optimiser, in which a learned potential only chooses the next point. Each energy is then a single point with a search for lower electronic states, magnetic ones included. The values in HSE06-D3(BJ), rev-vdW-DF2, RPBE and ωB97M-V are such single points on r²SCAN+rVV10's structures, and not those methods' own minima or saddles. RPBE has no dispersion term, so can put a state that dispersion binds, as it does a large adsorbed molecule, far too high.", "search": "Each changed surface was searched with the potential PET-MAD-S 1.6, learned from r²SCAN without spin, with D3(BJ) added, in 432 to 672 relaxations from random starts, short hot dynamics, ligands placed anew and hops of anions. Only forms in which every ligand is whole and bonded to the reacting atom, and no other metal atom has moved by over 1.6 Å, were counted. Those counts include a deeper search, from new starts and with more moves of anions, for the starting surface, the surface with 1 NH₃ on its Al atom and the surface without its Al atom and 3 F. The prepared surface stays the start unless DFT puts another form over 0.1 eV lower. A further search began from a form of the state before that DFT had relaxed. The vacancy was also searched without the limit on moves. More starts were then made from these states' forms and their relatives' (with other ligands, or more or fewer, on this slab or a like one), and most were first relaxed and ranked with a second learned potential. Such a start led DFT to the given form of [the starting surface], [the surface with 1 NH₃ on its Al atom], [the surface without its Al atom and 3 F] and [the surface without its Al atom and 3 F, with its other metal atoms free to change sites]. This record's counts and times leave out that ranking, and the starts that weren't kept. Molecules' shapes and spins were searched with the learned potential OrbMol-v2. DFT relaxed the lowest one or few of each, and its own lowest is given. A lower form may exist."}, "known_errors": ["This sort of step hasn't been checked against measurements on surfaces.", "A search with twice the effort and another seed led DFT to a form of one of the changed surfaces over 0.1 eV lower in 11 of 46 repeated cases (by up to 1.33 eV). Those repeats were made without any deeper search. On halides, slabs with 1.5 to 2.1 times the atoms changed 12 cases' energies by 0.076 eV on average (2.1% of their mean size), and by at most 0.22. VASP, on the same structures and where it found the same total moments, changed 26 cases' energies by 0.035 eV on average (1.3% of their mean size), and by at most 0.18. A finer k-mesh changed 24 cases' energies by 0.007 eV on average (0.2% of their mean size), and by at most 0.08.", "With two or more ligands on the atom, one search alone can miss a far lower form. ", "Molecules and crystals passed our check of the changes between like cases, against measured or tabulated enthalpies, which include the vibrations that these energies lack. r²SCAN+rVV10's mean errors, with their shares of the enthalpies' mean size, were 0.17 eV (5%) for 19 sublimations of halides, 0.10 eV (9%) for 13 gaseous dimers and adducts, 0.31 eV (33%) for 9 gas reactions that each exchange two to four F for Cl (half of it from InF₃ alone) and 0.33 eV (35%) for 4 reactions that form gaseous acetylacetonates. In the first two groups its values mostly lie above the enthalpies. On r²SCAN+rVV10's structures the four shares were 4, 8, 50 and 52% in HSE06-D3(BJ); 11, 10, 39 and 46% in rev-vdW-DF2; 43, 42, 41 and 53% in RPBE; 4, 5, 35 and 24% in ωB97M-V.", "Energies are electronic ones, extrapolated to no smearing, with no zero-point, thermal or entropy terms and no spin–orbit coupling. They hold for this slab and coverage, and the slab's size wasn't varied for this case.", "These are differences between minima. No barrier was calculated, nor any decomposition of the ligands, and each gas is the one written molecule, though some would condense or form larger ones."], "doubts": ["An amorphous surface has many unlike sites, and this is one site of one small model."], "values": [{"quantity": "energy to take up the last ligand", "definition": "[the starting surface] + NH₃ → [the surface with 1 NH₃ on its Al atom]", "eV": {"r²SCAN+rVV10": -1.35, "HSE06-D3(BJ)": -1.31, "rev-vdW-DF2": -1.27, "RPBE": -0.93, "ωB97M-V": -1.26}, "agreement": "The 4 methods with dispersion agree on the sign, and span 0.09 eV, or 7% of r²SCAN+rVV10's value. RPBE, without dispersion, has the same sign as r²SCAN+rVV10."}, {"quantity": "energy for the atom to leave with its ligands", "definition": "[the surface with 1 NH₃ on its Al atom] → [the surface without its Al atom and 3 F] + AlF₃(NH₃)", "eV": {"r²SCAN+rVV10": 5.05, "HSE06-D3(BJ)": 4.73, "rev-vdW-DF2": 4.16, "RPBE": 2.23, "ωB97M-V": 4.88}, "agreement": "The 4 methods with dispersion agree on the sign, and span 0.89 eV, or 18% of r²SCAN+rVV10's value. RPBE, without dispersion, has the same sign as r²SCAN+rVV10."}, {"quantity": "energy for the atom to leave as its plain halide", "definition": "[the starting surface] → [the surface without its Al atom and 3 F] + AlF₃", "eV": {"r²SCAN+rVV10": 5.57, "HSE06-D3(BJ)": 5.24, "rev-vdW-DF2": 4.59, "RPBE": 2.79, "ωB97M-V": 5.41}, "agreement": "The 4 methods with dispersion agree on the sign, and span 0.98 eV, or 18% of r²SCAN+rVV10's value. RPBE, without dispersion, has the same sign as r²SCAN+rVV10."}, {"quantity": "energy of the whole removal from this site", "definition": "[the starting surface] + NH₃ → [the surface without its Al atom and 3 F] + AlF₃(NH₃)", "eV": {"r²SCAN+rVV10": 3.69, "HSE06-D3(BJ)": 3.42, "rev-vdW-DF2": 2.89, "RPBE": 1.3, "ωB97M-V": 3.61}, "agreement": "The 4 methods with dispersion agree on the sign, and span 0.80 eV, or 22% of r²SCAN+rVV10's value. RPBE, without dispersion, has the same sign as r²SCAN+rVV10."}, {"quantity": "energy of the vacancy's healing", "definition": "[the surface without its Al atom and 3 F] → [the surface without its Al atom and 3 F, with its other metal atoms free to change sites]", "eV": {"HSE06-D3(BJ)": -0.72, "rev-vdW-DF2": -0.57, "RPBE": -0.14, "ωB97M-V": -0.73}}], "notes": ["In the search for the surface with 1 NH₃ on its Al atom, the learned potential met a form 0.44 eV below the given one, in which a ligand was no longer bonded to the reacting atom, and which DFT didn't calculate. That form was passed over, so the state may be metastable.", "With 1 NH₃, 1 of the surface's own O has changed site. That state's energy includes this, on which the methods can differ much.", "Around the vacancy, 1 of the surface's own O has changed site. That state's energy includes this, on which the methods can differ much.", "The energies of leaving and removal are to the vacancy at the atom's own site. Adding the energy of healing gives them once its neighbours have moved."], "states": {"about": "All of these are r²SCAN+rVV10's, unless a key names another method. An atom's number is its place in the cell, and a bonded neighbour is any atom within about 1.3 times the sum of the covalent radii. A slab's gap and edges are those of the whole thin slab at its k-points, surface states and underside included, so they aren't the material's own. Where a molecule has no bound empty level, its LUMO is a state of its box. The dipole is the whole cell's, and is positive where its positive end is on top. Numbers differ from state to state. Positions are those of the reacting atom, its ligands and their bonded neighbours, or of the atoms around a vacancy, with the vacuum along +z.", "each": [{"state": "the starting surface", "formula": "Al₃₆O₃₆F₃₆", "other_starts_relaxed_by_dft_lie_higher_by_eV": [0.05, 0.17, 0.21], "bonded_neighbours_Å": {"Al1": "F51 1.67, F59 1.93, F38 1.97, F57 2.10, O92 1.83, O83 1.92"}, "bonds_that_tie_it_to_the_surface_Å": {"Al1": [1.83, 1.92, 1.93, 1.97, 2.1]}, "bader_charges_e": {"Al1": 2.63}, "gap_eV": {"r²SCAN+rVV10": 4.72, "HSE06-D3(BJ)": 5.81}, "band_edges_from_the_vacuum_eV": {"r²SCAN+rVV10": {"highest_filled": -8.17, "lowest_empty": -3.46}, "HSE06-D3(BJ)": {"highest_filled": -9.03, "lowest_empty": -3.23}}, "dipole_e_Å": -0.18, "positions_Å": "Al1 8.30 4.44 13.32; F38 10.25 4.76 13.24; F51 8.59 3.05 14.20; F57 8.59 6.01 14.68; F59 6.50 4.71 13.95; O83 7.48 3.70 11.75; O92 8.21 5.95 12.31"}, {"state": "the surface with 1 NH₃ on its Al atom", "formula": "Al₃₆NH₃O₃₆F₃₆", "other_starts_relaxed_by_dft_lie_higher_by_eV": [0.11, 0.11, 0.24, 0.25], "bonded_neighbours_Å": {"Al1": "O92 1.77, O83 1.90, F59 1.90, F38 1.96, F57 2.06, N109 1.94"}, "bonds_that_tie_it_to_the_surface_Å": {"Al1": [1.77, 1.9, 1.9, 1.96, 2.06]}, "ligands'_bonds_to_metal_atoms_Å": ["NH₃: N109–Al1 1.94"], "rise_from_its_starting_place_Å": 0.0, "bader_charges_e": {"Al1": 2.61, "N109": -1.33, "sum over the ligands": 0.05}, "gap_eV": {"r²SCAN+rVV10": 4.6, "HSE06-D3(BJ)": 5.69}, "band_edges_from_the_vacuum_eV": {"r²SCAN+rVV10": {"highest_filled": -7.83, "lowest_empty": -3.23}, "HSE06-D3(BJ)": {"highest_filled": -8.68, "lowest_empty": -2.99}}, "dipole_e_Å": 0.08, "positions_Å": "Al1 8.29 4.56 13.33; F38 10.23 4.71 13.18; F57 8.65 6.10 14.64; F59 6.52 4.71 13.99; O83 7.52 3.67 11.83; O92 8.18 5.99 12.29; N109 8.77 3.44 14.84; H110 8.12 2.71 15.18; H111 8.88 4.11 15.60; H112 9.67 3.00 14.74"}, {"state": "NH₃", "formula": "NH₃", "bader_charges_e": {"N1": -1.05}}, {"state": "the surface without its Al atom and 3 F", "formula": "Al₃₅O₃₆F₃₃", "other_starts_relaxed_by_dft_lie_higher_by_eV": [0.07, 0.2, 0.29, 0.48], "bonded_neighbours_Å": {"F53": "Al2 1.87, Al7 2.02, Al22 2.11", "F55": "Al20 1.65", "O79": "Al6 1.68, Al22 1.73", "F37": "Al30 1.81, Al2 2.04", "Al22": "O79 1.73, O78 1.76, O81 1.82, O70 1.88, F53 2.11", "Al2": "O77 1.79, O100 1.83, O98 1.85, F53 1.87, F37 2.04", "Al30": "O94 1.76, O83 1.76, F37 1.81, F41 1.97, F54 2.11", "Al7": "O77 1.74, O97 1.76, O70 1.77, O83 1.82, F53 2.02"}, "gap_eV": {"r²SCAN+rVV10": 4.29, "HSE06-D3(BJ)": 5.41}, "dipole_e_Å": -0.19, "positions_Å": "Al2 20.20 7.27 13.61; Al7 21.09 7.03 10.95; Al22 18.78 5.18 10.91; Al30 23.31 5.81 12.74; F37 21.96 6.26 13.87; F53 20.14 5.91 12.34; F55 18.23 4.63 14.16; O79 19.24 3.65 11.57"}, {"state": "AlF₃(NH₃)", "formula": "AlNH₃F₃", "bonded_neighbours_Å": {"Al1": "F2 1.65, F4 1.65, F3 1.65, N5 1.99"}, "bader_charges_e": {"Al1": 2.6, "F2": -0.89, "F3": -0.89, "F4": -0.89, "N5": -1.23}, "homo_lumo_gap_eV": {"r²SCAN+rVV10": 7.77, "HSE06-D3(BJ)": 8.59}, "positions_Å": "Al1 8.15 7.11 8.16; F2 9.35 6.44 7.25; F3 6.66 6.39 8.08; F4 8.59 7.71 9.64; N5 7.81 8.79 7.16; H6 8.42 8.87 6.35; H7 7.97 9.61 7.75; H8 6.85 8.83 6.83"}, {"state": "AlF₃", "formula": "AlF₃", "bonded_neighbours_Å": {"Al1": "F4 1.63, F3 1.63, F2 1.63"}, "bader_charges_e": {"Al1": 2.6, "F4": -0.87}}, {"state": "the surface without its Al atom and 3 F, with its other metal atoms free to change sites", "formula": "Al₃₅O₃₆F₃₃", "other_starts_relaxed_by_dft_lie_higher_by_eV": [0.17, 0.2, 0.35, 0.63, 0.95, 1.04], "bonded_neighbours_Å": {"Al34": "F50 1.65, O79 1.75, O88 1.78, O98 1.83", "F50": "Al34 1.65", "O88": "Al34 1.78, Al7 1.92, Al2 2.00, Al22 2.03", "O79": "Al34 1.75, Al6 1.76, Al22 1.91", "Al2": "O77 1.76, O98 1.86, O88 2.00, F54 1.80, F37 1.88", "F37": "Al30 1.85, Al2 1.88", "Al20": "F40 1.66, O81 1.78, O86 1.79, O98 1.84", "Al30": "O83 1.74, O94 1.74, F37 1.85, F41 1.93, F55 2.10"}, "gap_eV": {"r²SCAN+rVV10": 4.68, "HSE06-D3(BJ)": 5.76}, "dipole_e_Å": -0.18}]}, "run_times": ["r²SCAN+rVV10 relaxation in our DFT code, with the learned potential PET-MAD choosing the steps, 21 runs (104 to 112 atoms): 40 to 246 s each on 16 vCPUs (AMD EPYC, AMD EPYC 9755, Intel Xeon, Intel Xeon 6975P-C).", "r²SCAN+rVV10 single point in our DFT code, with a search for lower electronic states, 21 runs (104 to 112 atoms): 45 to 262 s each on 16 vCPUs (AMD EPYC, AMD EPYC 9755, Intel Xeon).", "search for low forms with the learned potential PET-MAD and D3(BJ), 9 runs (104 to 112 atoms): 757 to 4,035 s each on 16 vCPUs (AMD EPYC).", "search for low forms with the learned potential PET-MAD and D3(BJ) (108 atoms): 3,454 s on 32 vCPUs (AMD EPYC).", "rev-vdW-DF2 single point in our DFT code, with a search for lower electronic states, 4 runs (104 to 112 atoms): 74 to 86 s each on 16 vCPUs (AMD EPYC 9755).", "RPBE single point in our DFT code, with a search for lower electronic states, 4 runs (104 to 112 atoms): 40 to 62 s each on 16 vCPUs (AMD EPYC 9755).", "HSE06-D3(BJ) single point in our DFT code, with a search for lower electronic states, 4 runs (104 to 112 atoms): 12 to 19 s each on one H100.", "ωB97M-V single point in our DFT code, with a search for lower electronic states, 4 runs (104 to 112 atoms): 28 to 35 s each on one H100.", "search for a molecule's low forms with the learned potential OrbMol-v2, 3 runs (4 to 8 atoms): 14 to 21 s each on 8 vCPUs (AMD EPYC, Intel Xeon).", "r²SCAN+rVV10 relaxation of a molecule in our DFT code, with the learned potential OrbMol-v2 choosing the steps, 3 runs (4 to 8 atoms): 13 to 26 s each on 16 vCPUs (AMD EPYC).", "r²SCAN+rVV10 single point of a molecule in our DFT code, with a search for lower electronic states, 3 runs (4 to 8 atoms): 29 to 36 s each on 8 vCPUs (AMD EPYC).", "rev-vdW-DF2 single point of a molecule in our DFT code, with a search for lower electronic states, 3 runs (4 to 8 atoms): 18 to 36 s each on 8 vCPUs (AMD EPYC).", "RPBE single point of a molecule in our DFT code, with a search for lower electronic states, 3 runs (4 to 8 atoms): 10 to 14 s each on 8 vCPUs (AMD EPYC).", "HSE06-D3(BJ) single point of a molecule in our DFT code, with a search for lower electronic states, 3 runs (4 to 8 atoms): 20 to 43 s each on 8 vCPUs (AMD EPYC).", "ωB97M-V single point of a molecule in our DFT code, with a search for lower electronic states, 3 runs (4 to 8 atoms): 63 to 83 s each on 8 vCPUs (AMD EPYC)."]}